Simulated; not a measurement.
{"formula": "Mn3Si", "space_group": "Pmmn", "property": "surface energy and work function", "of": {"face": "(0 1 0)", "terminations": ["2 Mn, with MnSi at 1.30 Å beneath it as cut", "MnSi, with 2 Mn at 1.29 Å beneath it as cut"]}, "method": {"name": "r²SCAN on a slab", "program": "dft", "known_error": "In our r²SCAN tests on four faces of Fe and Ni, work functions were 0.25 to 1.0 eV too low, and Fe's mean surface energy matched measurement; other magnets' are untested."}, "notes": ["The slab was started in the crystal's magnetic order, and no other was tried at the face.", "The surface stress is rough: in our test on one face of a metal, it went from 0.8 to 1.9 N/m with the mesh and the thickness.", "The moments are sizes, for each element's outermost atoms, however deep those lie. Each is within a sphere whose radius is about 0.4 of its atom's shortest bond, so a change in that bond at the face changes the value by that alone.", "The cut breaks 31.2 Mn–Mn (2.54 to 2.63 Å) and 31.2 Mn–Si (2.53 to 2.61 Å) bonds per nm², for the two new faces together.", "The slab's two sides differ, so its energy and stress are their means, and any pair of numbers is in the order of the terminations.", "The slab is bare and stoichiometric. A learned potential (PET-OMat) chose its cut and starting positions, from which r²SCAN relaxed it, with its middle held. A reconstruction may have been missed, and no other thickness was tried.", "The remaining notes are on the crystal's structure and ground state.", "r²SCAN can give a metal moments that are too large, or that the real one lacks, and can choose the wrong order.", "r²SCAN's large moments on Mn made several metals' volumes over 5% too large in our tests."], "caution": "The crystal's structure or ground state is in some doubt; see the notes after the results.", "values": {"mean_surface_energy_J_per_m2": 1.81, "work_function_eV": [3.74, 4.0], "mean_tensile_surface_stress_averaged_over_directions_N_per_m": 1.7, "outer_atoms_move_out_from_slab_middle_A": [{"Mn": 0.13}, {"Mn": 0.18, "Si": -0.01}], "moment_within_spheres_of_topmost_atoms_μB": [{"Mn": 3.94}, {"Mn": 4.02}], "their_moment_within_spheres_in_the_crystal_μB": [{"Mn": 2.76}, {"Mn": 3.38}]}, "structure": {"origin_choice": 2, "cell": {"a": 4.318, "b": 5.18, "c": 4.457}, "sites": [["Mn", "2a", 0.25, 0.25, 0.1704], ["Mn", "4e", 0.25, -0.0031, 0.6818], ["Si", "2b", 0.25, 0.75, 0.1915]], "relaxed_in": "r²SCAN", "starting_structure": "a calculated one from the Alexandria database", "slab": {"atoms": 16, "thickness_A": 10.4, "surface_cell": {"a": 4.32, "b": 4.46, "gamma": 90.0}}}, "ground_state": {"method": "r²SCAN", "program": "dft", "energy_above_hull_meV_per_atom": 53, "magnetic_order": "ferrimagnetic"}, "notes_on_the_results": {"notes": ["Another cut of this face gives 1.88 J/m².", "Another cut of this face gives 1.82 J/m².", "The remaining notes are on the crystal's structure and ground state.", "The crystal lies 53 meV per atom above another structure of this formula, one from our own calculations in space group I4/mmm."]}, "run_times": {"this_property": ["The learned potential PET-OMat, first guess at the structure, which DFT may not use (8 atoms): 10 s on 4 vCPUs (AMD EPYC).", "The learned potential PET-OMat, screening and relaxations of candidate slabs, 3 runs (at most 96 atoms): from 33 s (1 face) to 2.6 min (13 faces) on 16 vCPUs, summing to 3.9 min.", "r²SCAN relaxation in a fixed cell, 6 runs (spin-polarised, cell with vacuum): from 34 s (24 atoms, 63 k-points, 4 steps) to 2.2 min (32 atoms, 45 k-points, 7 steps) on 16 vCPUs (Intel Xeon), summing to 7.6 min.", "r²SCAN single point, 10 runs (spin-polarised): from 26 s (8 atoms, 2,288 k-points) to 1.7 min (24 atoms, 143 k-points, cell with vacuum) on 16 vCPUs (Intel Xeon), summing to 11 min.", "Together these used 5.9 vCPU-hours.", "These runs were for 6 cuts of its faces together."]}}